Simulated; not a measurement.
{"formula": "K2AuH", "space_group": "Cmcm", "property": "Bader charges", "method": {"name": "r²SCAN+rVV10, with Bader's analysis of the density", "program": "our DFT code", "known_error": "In our tests on over 100 crystals, our DFT code's and VASP's mean charges of an element differed by 0.01 e in the median, and by about 0.3 e at most, in perchlorates, where our DFT code's match a calculation with all the electrons."}, "notes": ["A Bader charge is not an oxidation state: in a salt it's usually smaller, and in an alloy it also counts how the atoms share the space.", "Our own script averages the atoms' charges, and gives any maximum of the density on a bond between two like atoms of a non-metal or metalloid to those atoms.", "The values leave out spin–orbit coupling."], "caution": "The crystal's structure or ground state is in some doubt; see the notes after the results.", "structure": {"cell": {"a": 4.325, "b": 23.187, "c": 4.471}, "sites": [["K", "4c", 0, 0.0763, 0.25], ["K", "4c", 0, 0.3094, 0.25], ["Au", "4c", 0, 0.4618, 0.25], ["H", "4c", 0, 0.1931, 0.25]], "relaxed_in": "r²SCAN+rVV10", "starting_structure": "a calculated one from the Alexandria database"}, "values": {"mean_charges_e": {"K": 0.78, "Au": -0.76, "H": -0.79}, "mean_basin_volumes_Å3": {"K": 23.9, "Au": 38.6, "H": 25.6}}, "ground_state": {"method": "r²SCAN+rVV10", "program": "our DFT code", "energy_above_hull_meV_per_atom": 41, "magnetic_order": "none"}, "notes_on_the_results": {"notes": ["The remaining notes are on the crystal's structure and ground state.", "At its size, the gap in r²SCAN+rVV10 is typically 20 to 40% too narrow, by our tests, and can be under half the real one."]}, "run_times": {"this_property": ["Our DFT code, r²SCAN+rVV10 single point with Bader charges (8 atoms, 243 k-points): 30 s on 4 vCPUs (Intel Xeon)."]}}